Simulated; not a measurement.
{"formula": "ScTaS4", "space_group": "P2/m", "property": "Seebeck coefficient against doping and temperature", "of": {"carriers": "holes"}, "method": {"name": "Boltzmann equation at a constant relaxation time, on r²SCAN's bands with spin–orbit coupling and without rVV10", "program": "The DFT code and BoltzTraP2 26.3.1", "known_error": "In our tests on 18 doped crystals with gaps under 1 eV in r²SCAN, it missed 76 measured coefficients by 24 μV/K in the median, and nine in ten by under 100."}, "notes": ["BoltzTraP2 interpolated the bands from 497 k-points that symmetry leaves distinct, and misses further points near the edges by about 1 meV.", "The undoped values hang on the gap, and the coefficient above all on the assumption that electrons and holes have the same relaxation time. At 300 K they hold only for a perfect crystal, since a real one's defects can outnumber so few carriers.", "Each mass is that of one parabolic band with as many holes and the same conductivity or Seebeck coefficient. Those are of the holes alone, and count the undoped crystal's own among them.", "The values without an axis are for grains of all orientations side by side. In so low a symmetry the axes are the conductivity's principal ones, which are found anew at each doping and temperature.", "While one sign of carrier conducts, the coefficient depends on how the relaxation time changes with energy, and not on its length. The second set of values has scattering in proportion to the density of states, which in doped crystals missed measurements by more, nearly always falling short, and sometimes had the wrong sign.", "The highest power factor is sought among the dopings of 10¹⁷ to 10²¹ per cm³ that give the coefficient the carriers' own sign, and leave the Fermi level within 0.5 eV of the gap.", "Doping only moves the Fermi level in the static crystal's bands, which is crude at 10²¹ per cm³. Phonon drag and polarons are left out, and whether the crystal can be so doped or so heated isn't calculated."], "caution": "Some of these results are doubtful; see the notes after them.", "values": {"net_doping_per_cm3": [1e+18, 1e+19, 1e+20, 1e+21], "seebeck_coefficient_microvolt_per_K": {"300 K": [544, 370, 178, 47], "600 K": [-48, 183, 249, 92], "900 K": [-47, -7, 211, 127]}, "seebeck_coefficient_with_scattering_by_density_of_states_microvolt_per_K": {"300 K": [455, 307, 146, 23], "600 K": [-97, 103, 204, 52], "900 K": [-83, -52, 149, 79]}, "seebeck_coefficient_by_axis_microvolt_per_K": {"best conducting": {"300 K": [552, 357, 162, 29], "600 K": [-322, 381, 226, 62], "900 K": [-244, -222, 257, 93]}, "second": {"300 K": [481, 398, 213, 56], "600 K": [389, -122, 268, 105], "900 K": [319, 317, 81, 141]}, "third": {"300 K": [595, 409, 217, 70], "600 K": [363, 420, 300, 125], "900 K": [357, 363, 334, 160]}}, "conductivity_over_relaxation_time_1e18_per_ohm_m_s": {"300 K": [0.044, 0.43, 4.3, 39], "600 K": [0.63, 0.72, 4.2, 38], "900 K": [3.1, 3.1, 4.8, 36]}, "conductivity_over_relaxation_time_by_axis_1e18_per_ohm_m_s": {"best conducting": {"300 K": [0.094, 0.93, 8.8, 52], "600 K": [1.2, 1.0, 7.3, 48], "900 K": [6.1, 5.6, 6.7, 44]}, "second": {"300 K": [0.024, 0.22, 2.4, 36], "600 K": [0.57, 0.87, 3.0, 35], "900 K": [2.2, 2.5, 5.0, 35]}, "third": {"300 K": [0.015, 0.15, 1.7, 28], "600 K": [0.17, 0.28, 2.2, 29], "900 K": [0.95, 1.1, 2.8, 30]}}, "undoped_seebeck_coefficient_microvolt_per_K": {"300 K": -133, "600 K": -79, "900 K": -52}, "undoped_seebeck_coefficient_with_scattering_by_density_of_states_microvolt_per_K": {"300 K": -306, "600 K": -120, "900 K": -86}, "undoped_seebeck_coefficient_by_axis_microvolt_per_K": {"best conducting": {"300 K": -547, "600 K": -336, "900 K": -247}, "second": {"300 K": 561, "600 K": 386, "900 K": 319}, "third": {"300 K": 249, "600 K": 349, "900 K": 356}}, "undoped_conductivity_over_relaxation_time_1e18_per_ohm_m_s": {"300 K": 0.011, "600 K": 0.64, "900 K": 3.1}, "undoped_conductivity_over_relaxation_time_by_axis_1e18_per_ohm_m_s": {"best conducting": {"300 K": 0.02, "600 K": 1.2, "900 K": 6.2}, "second": {"300 K": 0.011, "600 K": 0.53, "900 K": 2.2}, "third": {"300 K": 0.0024, "600 K": 0.16, "900 K": 0.94}}, "undoped_carriers_of_each_sign_per_cm3": {"300 K": 9.7e+16, "600 K": 6.3e+18, "900 K": 3.3e+19}, "fermi_level_below_the_valence_band_top_eV": {"300 K": [-0.1, -0.04, 0.04, 0.22], "600 K": [-0.16, -0.12, -0.01, 0.21], "900 K": [-0.16, -0.15, -0.06, 0.18]}, "conductivity_mass_in_electron_masses": {"300 K": [0.65, 0.65, 0.66, 0.73], "600 K": [0.68, 0.68, 0.68, 0.75], "900 K": [0.71, 0.71, 0.72, 0.78]}, "seebeck_mass_in_electron_masses": {"300 K": [1.8, 1.8, 1.7, 1.6], "600 K": [1.6, 1.6, 1.6, 1.6], "900 K": [1.6, 1.6, 1.6, 1.6]}, "highest_power_factor_over_relaxation_time_1e10_W_per_m_K2_s": {"300 K": 14, "600 K": 34, "900 K": 59}, "doping_at_that_power_factor_per_cm3": {"300 K": 1e+20, "600 K": 4e+20, "900 K": 9e+20}, "seebeck_coefficient_at_that_power_factor_microvolt_per_K": {"300 K": 152, "600 K": 141, "900 K": 136}, "gap_of_these_bands_eV": 0.3}, "structure": {"cell": {"a": 6.214, "b": 3.538, "c": 5.781, "beta": 90.02}, "sites": [["Sc", "1a", 0, 0, 0], ["Ta", "1e", 0.5, 0.5, 0], ["S", "2m", 0.3451, 0, 0.2476], ["S", "2n", 0.1837, 0.5, 0.755]], "relaxed_in": "r²SCAN+rVV10", "starting_structure": "a calculated one from the Alexandria database"}, "ground_state": {"method": "r²SCAN+rVV10", "program": "dft", "energy_above_hull_meV_per_atom": 18, "magnetic_order": "none"}, "notes_on_the_results": {"notes": ["The undoped crystal's own electrons and holes change the coefficient by 10 μV/K or more up to 10¹⁸ per cm³ at 300 K, up to 10¹⁹ at 600 K and up to 10²⁰ at 900 K, and the second set's often at heavier doping and lower temperature too. Those values, of which some even have their sign reversed, hang on the gap, and on giving electrons and holes the same relaxation time. r²SCAN usually makes a gap too narrow. HSE06 gives these bands a gap of 0.70 eV.", "The bands have a gap of 0.30 eV, against a gap of 0.32 eV without spin–orbit coupling.", "Within 0.3 eV of their top, the valence bands have maxima at Γ (one valley), at Γ (one valley, 0.06 eV lower) and at Γ (one valley, 0.23 eV lower).", "The remaining notes are on the crystal's structure and ground state.", "In r²SCAN+rVV10, a gap as narrow as this crystal's is often half the real one, or less."]}, "run_times": {"this_property": ["r²SCAN single point, 2 runs (6 atoms): 7 s (72 k-points) and 12 s (288 k-points) on 4 vCPUs (AMD EPYC).", "r²SCAN single point with band energies (6 atoms, 168 k-points, bands at 288 k-points): 7 s on 16 vCPUs (AMD EPYC).", "r²SCAN single point with band energies, 2 runs (6 atoms, 168 k-points): 11 s (bands at 10 k-points) and 12 s (bands at 51 k-points) on 4 vCPUs (AMD EPYC).", "r²SCAN+SOC single point with band energies, 3 runs (6 atoms, 144 k-points): from 9 s (bands at 255 k-points) to 15 s (bands at 183 k-points) on 16 vCPUs, summing to 34 s.", "BoltzTraP2, band interpolation and Boltzmann transport (6 atoms, 6 bands, 497 irreducible k-points): 6 s on 4 vCPUs (Intel Xeon).", "BoltzTraP2, band interpolation and search for valleys (6 atoms, 6 bands, 497 irreducible k-points): 4 s on 4 vCPUs (Intel Xeon).", "Together these used 14 vCPU-minutes."]}}